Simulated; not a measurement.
{"series": "Added Cl atoms in amorphous Ga₂O₃", "what_changes": "the site", "about": "These values are gathered from the members' own records, and the series may have further members that aren't given here. A pair of members is compared in the methods that have both. The methods disagree on it if two put it in opposite orders, each by more than any stated margin, and it's otherwise too close to tell if one is within that margin. Signs are counted likewise. A percentage is null where the mean size is within the margin. Agreement between methods doesn't show that they're right.", "quantities": [{"quantity": "the formation energy at charge −1, in eV", "methods_and_checks": ["Plane-wave PAW DFT in our DFT code, in periodic amorphous cells of about 72 metal atoms that a learned potential quenched and r²SCAN relaxed. r²SCAN found the structures, and the hybrids are single points there. DD-PBE0 has 1/ε∞ of exact exchange, and HISS is a double range-separated hybrid. Each site is an O that was chosen at random, apart from its cell's others. \"HSE06, relaxed\" is no single point, but has each structure converged again in HSE06. At each charge DFT relaxed starting structures about the site. Where a first round of those gave a form of the wanted sort, with an even number of electrons, a learned potential proposed more. The lowest form of that sort was taken, which needn't be the lowest in the cell. Where hops were searched, it then settled, step by step, into any lower minimum that it reaches with its charge kept, either over less than 0.2 eV or, if that minimum is no hop away, by a way no higher than its lowest hop. The film wasn't annealed about it. Only the ion Cl⁻ was searched, between the film's atoms or in the place of an O that it pushes out. The first starts lay within about 3.5 Å of the chosen O, and were followed wherever they relaxed to. A formation energy has the Fermi level at the same method's conduction edge, counts Cl from ½Cl₂ at rest, and has Kumagai and Oba's correction for a charge's images. A site that has no such form, as one that traps nothing, has no value. At 30 sites of ten such defects in three compositions, r²SCAN's search was repeated with up to twice the starts and other random shakes. Of their 55 forms, 51 kept their energy within 0.05 eV. The other four differed by 0.3 to 0.5 eV (20 to 35% of r²SCAN's mean gap), two each way, so a search can miss a lower form. In cells four times as large, relaxed again in r²SCAN at the lower cutoff and with no new search, 55 formation energies moved by 0.13 eV, and 39 levels by 0.12 (root mean squares; both about 9% of that gap). Those of charged added O, of two holes and of two trapped electrons moved by up to 0.5. At the same structures, 16 r²SCAN levels differed in VASP by 0.04 eV, and 47 formation energies by 0.08 (root mean squares; 3 and 6% of that gap). No energy or level of this defect in an amorphous film was compared with a measurement, so those and their trends with composition are unchecked. In crystals, the enthalpies of making ZnCl₂, GaCl₃ and InCl₃ from their metals' oxides and Cl₂, with O₂ given off, were compared with measured ones, at 298 K and with r²SCAN's harmonic modes. HSE06's were 0.06 eV off for each Cl (a root mean square; 25% of these small enthalpies), within our bar of 0.2 eV, r²SCAN's 28%, DD-PBE0's 24% and HISS's 9%. HSE06's changes between metals were off by 12% of the measured changes, within our bar of 50%. None has dispersion, which would lower these open crystals, so errors may cancel there. HSE06's gap of amorphous InGaZnO₄ is 21% under measured ones, and DD-PBE0's and HISS's are 8 to 9% over."], "members": [{"member": "cell 1, site 108", "note": "Its own metals are Ga.", "r²SCAN": -1.06, "HSE06": -1.04, "DD-PBE0": -1.65, "HISS": -1.6, "HSE06, relaxed": -1.06}, {"member": "cell 2, site 148", "note": "Its own metals are Ga.", "r²SCAN": -1.57, "HSE06": -1.51, "DD-PBE0": -2.13, "HISS": -2.08, "HSE06, relaxed": -1.53}, {"member": "cell 3, site 104", "note": "Its own metals are Ga. A form of it settled lower while its hops were searched.", "r²SCAN": -0.84, "HSE06": -0.69, "DD-PBE0": -1.29, "HISS": -1.19, "HSE06, relaxed": -0.72}, {"member": "cell 4, site 93", "note": "Its own metals are Ga2. A form of it settled lower while its hops were searched.", "r²SCAN": -1.39, "HSE06": -1.36, "DD-PBE0": -2.0, "HISS": -1.98, "HSE06, relaxed": -1.39}, {"member": "cell 5, site 136", "note": "Its own metals are Ga2.", "r²SCAN": -1.47, "HSE06": -1.45, "DD-PBE0": -2.08, "HISS": -2.05, "HSE06, relaxed": -1.47}, {"member": "cell 6, site 126", "note": "Its own metals are Ga2.", "r²SCAN": -0.87, "HSE06": -0.85, "DD-PBE0": -1.5, "HISS": -1.51, "HSE06, relaxed": -0.87}, {"member": "cell 7, site 179", "note": "Its own metals are Ga. A form of it settled lower while its hops were searched.", "r²SCAN": -1.82, "HSE06": -1.77, "DD-PBE0": -2.43, "HISS": -2.42, "HSE06, relaxed": -1.8}, {"member": "cell 8, site 156", "note": "Its own metals are Ga2.", "r²SCAN": -1.43, "HSE06": -1.33, "DD-PBE0": -1.92, "HISS": -1.78, "HSE06, relaxed": -1.35}], "agreement": {"margin": 0.05, "all methods": {"on_each_member's_sign": {"agree": 8, "disagree": 0}, "on_each_pair's_order": {"agree": 24, "disagree": 0, "too_close_to_tell": 4}}, "HSE06 against r²SCAN": {"on_each_member's_sign": {"agree": 8, "disagree": 0}, "on_each_pair's_order": {"agree": 25, "disagree": 0, "too_close_to_tell": 3}, "mean_difference": 0.0562, "mean_absolute_difference_as_percent_of_the_mean_size": 4.3, "mean_absolute_difference_in_changes_between_members_as_percent_of_their_mean_size": 12.5}, "DD-PBE0 against r²SCAN": {"on_each_member's_sign": {"agree": 8, "disagree": 0}, "on_each_pair's_order": {"agree": 24, "disagree": 0, "too_close_to_tell": 4}, "mean_difference": -0.569, "mean_absolute_difference_as_percent_of_the_mean_size": 43.5, "mean_absolute_difference_in_changes_between_members_as_percent_of_their_mean_size": 17.5}, "HISS against r²SCAN": {"on_each_member's_sign": {"agree": 8, "disagree": 0}, "on_each_pair's_order": {"agree": 24, "disagree": 0, "too_close_to_tell": 4}, "mean_difference": -0.52, "mean_absolute_difference_as_percent_of_the_mean_size": 39.8, "mean_absolute_difference_in_changes_between_members_as_percent_of_their_mean_size": 30.6}, "HSE06, relaxed against r²SCAN": {"on_each_member's_sign": {"agree": 8, "disagree": 0}, "on_each_pair's_order": {"agree": 25, "disagree": 0, "too_close_to_tell": 3}, "mean_difference": 0.0325, "mean_absolute_difference_as_percent_of_the_mean_size": 2.5, "mean_absolute_difference_in_changes_between_members_as_percent_of_their_mean_size": 11.9}}}, {"quantity": "the barrier of the lowest hop found at charge −1 (Cl moves to another place), in eV", "methods_and_checks": ["Plane-wave PAW DFT in our DFT code, in periodic amorphous cells of about 72 metal atoms that a learned potential quenched and r²SCAN relaxed. r²SCAN found the structures, and the hybrids are single points there. DD-PBE0 has 1/ε∞ of exact exchange, and HISS is a double range-separated hybrid. Each site is an O that was chosen at random, apart from its cell's others. \"HSE06, relaxed\" is no single point, but has each structure converged again in HSE06. At each charge DFT relaxed starting structures about the site. Where a first round of those gave a form of the wanted sort, with an even number of electrons, a learned potential proposed more. The lowest form of that sort was taken, which needn't be the lowest in the cell. Where hops were searched, it then settled, step by step, into any lower minimum that it reaches with its charge kept, either over less than 0.2 eV or, if that minimum is no hop away, by a way no higher than its lowest hop. The film wasn't annealed about it. Only the ion Cl⁻ was searched, between the film's atoms or in the place of an O that it pushes out. The first starts lay within about 3.5 Å of the chosen O, and were followed wherever they relaxed to. A hop moves the defect by over 1.5 Å, or changes which anions are bonded to each other. It keeps its charge all the way, and in r²SCAN has a barrier back of at least 0.15 eV. Ways on which the charge leaves for a band weren't aimed at, and don't count. A move of under 2.5 Å counts only if the ion both loses a metal and gains one. Changing places with an O was hardly searched. A hop may only cross the void that it's in, and leaving that can take several times as much, so the lowest doesn't show how mobile it is. A hop's barrier is r²SCAN's highest saddle over the start, with no zero-point energy or correction for images. Where it has several, those within 0.1 eV of that one were tested too, and some lower ones, as where its prefactor is large. Its rate adds the waiting time over any of them that lengthens the wait by a quarter or more in some method. An untested one may still be the slowest. A rate is along that one way, and counts no time in any minimum but the start. A hop's end may fall further. A single hop may be undone, so these aren't the activation energies of diffusion. A hop is a site's lowest of its sort in r²SCAN, even where the defect would sooner ionise. A site has no value where none of that sort was converged, and may have none where its search suggests a lower one, so those that have one needn't be typical. Nor has it one in a method in which the hop is shallow, with a filled level at its start or a counted saddle over the conduction edge or within 0.3 eV of it. Of a site's hops that end with the same sort of bonds among anions, only the lowest counts, and none does where a lower way was left unjoined. At 14 sites of seven such defects in two compositions, r²SCAN's search was repeated with about twice the starts and paths. Two, of F and Cl in an O's place, found lower starts and hadn't ended. Of the others' 14 lowest barriers, eight stayed within 0.05 eV, and six fell, by 3 to 23%, so a lower hop is often missed. Converged again in cells four times as large, in r²SCAN at the lower cutoff, 13 barriers moved by 0.06 eV (root mean square; 4% of their mean), and one of them by about 20%. Another, which moves 26 atoms, didn't converge there. At the same structures, 94 r²SCAN barriers, none of them O₂'s, differed in VASP by 0.05 eV (root mean square; 4% of their mean), and the oxide ion's by 9%. Against the RPA at the same structures, 131 barriers of F, Cl, N₂ and the oxide ion differed by 8% in r²SCAN, 4% in HSE06, 5% in DD-PBE0 and 14% in HISS (root mean squares, over their mean of 1.3 eV). These defects' prefactors weren't tested, and nor was the harmonic approximation. We know of no measured barrier or rate that is surely this defect's, so these values are unchecked."], "members": [{"member": "cell 1, site 108", "note": "Its own metals are Ga.", "r²SCAN": 0.59, "HSE06": 0.59, "DD-PBE0": 0.6, "HISS": 0.61, "HSE06, relaxed": 0.58}, {"member": "cell 3, site 104", "note": "Its own metals are Ga. It starts from a lower form than the first search's, into which it settled.", "r²SCAN": 1.67, "HSE06": 1.48, "DD-PBE0": 1.38, "HISS": 1.28, "HSE06, relaxed": 1.48}, {"member": "cell 4, site 93", "note": "Its own metals are Ga2.", "r²SCAN": 2.22, "HSE06": 2.21, "DD-PBE0": 2.22, "HISS": 2.33, "HSE06, relaxed": 2.21}, {"member": "cell 5, site 136", "note": "Its own metals are Ga2.", "r²SCAN": 1.91, "HSE06": 2.05, "DD-PBE0": 2.11, "HISS": 2.3, "HSE06, relaxed": 2.05}, {"member": "cell 6, site 126", "note": "Its own metals are Ga2.", "r²SCAN": 2.02, "HSE06": 2.12, "DD-PBE0": 2.21, "HISS": 2.47, "HSE06, relaxed": 2.12}, {"member": "cell 7, site 179", "note": "Its own metals are Ga. It starts from a lower form than the first search's, into which it settled.", "r²SCAN": 1.71, "HSE06": 1.84, "DD-PBE0": 1.98, "HISS": 2.29, "HSE06, relaxed": 1.84}, {"member": "cell 8, site 156", "note": "Its own metals are Ga2.", "r²SCAN": 2.29, "HSE06": 2.32, "DD-PBE0": 2.35, "HISS": 2.42, "HSE06, relaxed": 2.32}], "agreement": {"margin": 0.05, "all methods": {"on_each_member's_sign": {"agree": 7, "disagree": 0}, "on_each_pair's_order": {"agree": 15, "disagree": 1, "too_close_to_tell": 5}}, "HSE06 against r²SCAN": {"on_each_member's_sign": {"agree": 7, "disagree": 0}, "on_each_pair's_order": {"agree": 20, "disagree": 0, "too_close_to_tell": 1}, "mean_difference": 0.0286, "mean_absolute_difference_as_percent_of_the_mean_size": 4.8, "mean_absolute_difference_in_changes_between_members_as_percent_of_their_mean_size": 21.0}, "DD-PBE0 against r²SCAN": {"on_each_member's_sign": {"agree": 7, "disagree": 0}, "on_each_pair's_order": {"agree": 19, "disagree": 0, "too_close_to_tell": 2}, "mean_difference": 0.0629, "mean_absolute_difference_as_percent_of_the_mean_size": 8.2, "mean_absolute_difference_in_changes_between_members_as_percent_of_their_mean_size": 34.7}, "HISS against r²SCAN": {"on_each_member's_sign": {"agree": 7, "disagree": 0}, "on_each_pair's_order": {"agree": 15, "disagree": 1, "too_close_to_tell": 5}, "mean_difference": 0.184, "mean_absolute_difference_as_percent_of_the_mean_size": 16.7, "mean_absolute_difference_in_changes_between_members_as_percent_of_their_mean_size": 62.2}, "HSE06, relaxed against r²SCAN": {"on_each_member's_sign": {"agree": 7, "disagree": 0}, "on_each_pair's_order": {"agree": 20, "disagree": 0, "too_close_to_tell": 1}, "mean_difference": 0.0271, "mean_absolute_difference_as_percent_of_the_mean_size": 4.9, "mean_absolute_difference_in_changes_between_members_as_percent_of_their_mean_size": 21.2}}}]}